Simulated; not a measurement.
{"fragment": "PF3", "formula": "PF3", "covered_by": "PF3*, 3 in the cell, or 2.9 a nm²", "face": "Ir(111)", "about": "Part of a network of reactions for the thermal atomic layer deposition of Ir on itself. The slab was cut from the crystal at rev-vdW-DF2's lattice (a = 3.859 Å), and is 11.1 Å thick, with its lowest 67% of atoms held. In rev-vdW-DF2's tests of this slab with Cl, CO and an adatom, a finer k-mesh than the energies' moved an energy of adsorption by up to 0.02 eV (1.0%), a wider cell (where the site was the same) by 0.05 eV (2.3%), and more held layers by 0.06 eV (2.9%), where the percentages are of those energies' mean size.", "method": "Plane-wave PAW DFT in our DFT code. rev-vdW-DF2 made the structures and vibrations, from starts that learned potentials proposed, and r²SCAN+rVV10, optB88-vdW and RPBE are single points on those structures. optB88-vdW is close kin to rev-vdW-DF2, so their agreement shows little. RPBE has no dispersion, so it binds large fragments too weakly, to the slab and to each other. A star marks what is adsorbed. Energies are electronic, with no zero-point energy unless they say so. PET-MAD ran with D3 dispersion. The slab is Ir96, with its lowest 64 atoms held, in a cell of 1.03 nm² by 27.5 Å, with a dipole correction. Its k-mesh is 2×2 shifted for structures and 3×3 shifted for energies, which are extrapolated from a Gaussian smearing of 0.2 eV. Each energy had a search for lower electronic states. rev-vdW-DF2's also tested for a magnet, and the other methods have spin only where it found one. In a bond or a structure the slab's atoms are marked (s) and the layer's (l), and z is from the slab's highest atom under the layer alone. Atoms count as bonded within 1.22 times the sum of their covalent radii plus 0.1 Å, and hollows of different stacking aren't told apart. Wavenumbers are with the slab held still, so by the reduced mass the stretch of a bond to one of its atoms is too low, by up to about half where that atom is much the lighter. The layer is held still too, so the stretch of a heavy atom's bond to one of its light atoms can be several times too low. The layer's copies are spectators, and whatever the equation names is added to them. Every structure has that same count, which stay whole on the slab but are arranged anew, and its energy is taken against the layer alone, as its own search arranged it, which needn't be the lowest way. What is added can squeeze the spectators into the rest of a small cell, which can cost more than on a wide face at this coverage. Only a metal atom that is added, bare or in a complex, may bond to spectators, and not if one of its ligands is their like. Any other bond to one counts as another species, and so as another step. Whether such a layer would form, or last at a process's temperature, isn't tested here.", "the_layer_alone_in_rev-vdW-DF2": {"copies_by_their_bonds": {"P to 1 Ir": 3}}, "known_errors": ["Against 9 binding energies of H, O and small molecules on Ru, Rh and Ir, derived from measurements, the mean absolute error was 0.33 eV (29% of the mean size) in rev-vdW-DF2, 0.49 (43%) in r²SCAN+rVV10, 0.33 (29%) in optB88-vdW and 0.29 (25%) in RPBE. In rev-vdW-DF2, all of them were too strong. RPBE's error is mostly that of NH₃ and two alkanes, which it binds too weakly or not at all. In rev-vdW-DF2, 7 differences between them of over 0.2 eV (0.61 on average) were 25% off, and 100% had the right sign. So rev-vdW-DF2 missed our pass mark (0.2 eV and 25%, with differences under 50% off and 85% right in sign). Trends between faces are barely tested. No measured case had a halogen, a precursor or a large ligand, or was on Mo or a compound.", "That check is of clean faces. Among spectators only two values were checked, water's binding among O on Ru and CO's barrier to burning among O on Rh (with 0.44 of a layer, against the measured 0.5), and the mean absolute error was 0.18 eV (20% of the mean size) in rev-vdW-DF2, 0.33 (37%) in r²SCAN+rVV10, 0.18 (21%) in optB88-vdW and 0.27 (30%) in RPBE. These are too few for a pass.", "A lower arrangement may exist. A fragment that is no step's reactant has seldom had such a start.", "Of 161 random states and tops on covered faces, a search twice as long from another seed found one lower by over 0.1 eV for 29 (18%), by 1.12 eV at most, and only a higher one for 25. It found one for 1 of the 2 that had none.", "In 14 random cases with no spin in the narrower cells, VASP's r²SCAN+rVV10 gave the saddles' heights over their two ends within 0.008 eV of this program's on average (1.0% of their mean size), and 0.04 eV at worst."], "search": "The learned potential PET-MAD relaxed 56 starts, and then 32 changes to the lowest. Some were set aside, as it broke up (5 starts). Another learned potential relaxed the lowest again. DFT relaxed 5 of the proposed structures.", "reaction": "PF3(g) → PF3*", "its_energy_eV": {"covered": {"rev-vdW-DF2": -2.07, "r²SCAN+rVV10": -2.57, "optB88-vdW": -2.13, "RPBE": -1.39, "range": "1.18 eV, 58% of their mean size (0.50 eV without RPBE)", "signs": "agree"}, "clean": {"rev-vdW-DF2": -1.96, "r²SCAN+rVV10": -2.5, "optB88-vdW": -1.95, "RPBE": -1.33}}, "rise_from_the_clean_face_eV": {"rev-vdW-DF2": -0.11, "r²SCAN+rVV10": -0.07, "optB88-vdW": -0.18, "RPBE": -0.05, "range": "0.13 eV, 127% of their mean size (0.11 eV without RPBE)", "signs": "agree"}, "in_rev-vdW-DF2": {"bonded": "P to 1 Ir", "bonded_on_the_clean_face": "P to 1 Ir", "bonds_to_the_slab_Å": {"P2–Ir(s)": [2.15]}, "own_bonds_Å": {"F1–P2": 1.57, "P2–F3": 1.57, "P2–F4": 1.57}, "bader_charge_e": 0.15, "bader_charges_e": {"F1": -0.79, "P2": 2.54, "F3": -0.79, "F4": -0.79}, "work_function_eV": {"the_layer_alone": 5.55, "with_it": 5.49}, "wavenumbers_cm-1": "23 45 45 208 208 225 357 357 507 831 838 839", "to_the_nearest_spectators_Å": ["F3–F(l) 3.57", "F4–F(l) 3.57", "F1–F(l) 3.57"], "structure_Å": "F1 0.00 0.00 2.92; P2 0.66 1.20 2.15; F3 -0.05 2.37 2.92; F4 2.03 1.23 2.92; Ir(s) 0.66 1.20 0.00; F(l) -3.42 1.22 2.92; F(l) 2.72 4.73 2.92; F(l) 2.68 -2.35 2.92"}, "run_times": ["a search for a fragment's layers with the learned potential PET-MAD (128 atoms): 2,328 s on 16 vCPUs (AMD EPYC).", "anneals by molecular dynamics, and relaxations with a learned potential, and not DFT, 2 runs (108 to 112 atoms): 90 to 124 s each on one shared H100.", "relaxations with a learned potential, and not DFT, 3 runs (108 to 112 atoms): 2 s each on one shared H100.", "rev-vdW-DF2 relaxation of a slab in our DFT code, 14 runs (108 to 112 atoms): 72 to 295 s each on 16 vCPUs (AMD EPYC, Intel Xeon).", "rev-vdW-DF2 single point on a slab in our DFT code, with a search for lower electronic states, 4 runs (108 to 112 atoms): 36 to 1,772 s each on 16 vCPUs (AMD EPYC, Intel Xeon).", "a search for a fragment's poses with the learned potential PET-MAD (100 atoms): 885 s on 16 vCPUs (AMD EPYC).", "a search for a fragment's poses among spectators with the learned potential PET-MAD (112 atoms): 513 s on 16 vCPUs (AMD EPYC).", "r²SCAN+rVV10 single point on a slab in our DFT code, with a search for lower electronic states, 2 runs (108 to 112 atoms): 238 to 253 s each on 16 vCPUs (AMD EPYC).", "optB88-vdW single point on a slab in our DFT code, with a search for lower electronic states, 2 runs (108 to 112 atoms): 64 to 101 s each on 16 vCPUs (AMD EPYC, Intel Xeon).", "RPBE single point on a slab in our DFT code, with a search for lower electronic states, 2 runs (108 to 112 atoms): 71 to 199 s each on 16 vCPUs (AMD EPYC, Intel Xeon).", "rev-vdW-DF2 force constants of an adsorbate by finite differences in our DFT code (112 atoms): 805 s on 16 vCPUs (AMD EPYC)."]}